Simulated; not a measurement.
{"fragment": "H2", "formula": "H2", "covered_by": "Cl*, 4 in the cell, or 4.0 a nm²", "face": "Rh(111)", "about": "Part of a network of reactions for the thermal atomic layer deposition of Rh on itself. The slab was cut from the crystal at rev-vdW-DF2's lattice (a = 3.811 Å), and is 6.6 Å thick, with its lowest 50% of atoms held. In rev-vdW-DF2's tests of this slab with Cl, CO and an adatom, a finer k-mesh than the energies' moved an energy of adsorption by up to 0.01 eV (0.6%), a wider cell (where the site was the same) by 0.04 eV (2.1%), and more held layers by 0.06 eV (3.0%), where the percentages are of those energies' mean size. The clean slab has no moment in rev-vdW-DF2, but r²SCAN+rVV10 has a magnetic state that is 3 meV an atom lower, which isn't used.", "method": "Plane-wave PAW DFT in our DFT code. rev-vdW-DF2 made the structures and vibrations, from starts that learned potentials proposed, and r²SCAN+rVV10, optB88-vdW and RPBE are single points on those structures. optB88-vdW is close kin to rev-vdW-DF2, so their agreement shows little. RPBE has no dispersion, so it binds large fragments too weakly, to the slab and to each other. A star marks what is adsorbed. Energies are electronic, with no zero-point energy unless they say so. PET-MAD ran with D3 dispersion. The slab is Rh64, with its lowest 32 atoms held, in a cell of 1.01 nm² by 22.5 Å, with a dipole correction. Its k-mesh is 2×2 shifted for structures and 3×3 shifted for energies, which are extrapolated from a Gaussian smearing of 0.2 eV. Each energy had a search for lower electronic states. rev-vdW-DF2's also tested for a magnet, and the other methods have spin only where it found one. In a bond or a structure the slab's atoms are marked (s) and the layer's (l), and z is from the slab's highest atom under the layer alone. Atoms count as bonded within 1.22 times the sum of their covalent radii plus 0.1 Å, and hollows of different stacking aren't told apart. Wavenumbers are with the slab held still, so by the reduced mass the stretch of a bond to one of its atoms is too low, by up to about half where that atom is much the lighter. The layer is held still too, so the stretch of a heavy atom's bond to one of its light atoms can be several times too low. The layer's copies are spectators, and whatever the equation names is added to them. Every structure has that same count, which stay whole on the slab but are arranged anew, and its energy is taken against the layer alone, as its own search arranged it, which needn't be the lowest way. What is added can squeeze the spectators into the rest of a small cell, which can cost more than on a wide face at this coverage. Only a metal atom that is added, bare or in a complex, may bond to spectators, and not if one of its ligands is their like. Any other bond to one counts as another species, and so as another step. Whether such a layer would form, or last at a process's temperature, isn't tested here.", "the_layer_alone_in_rev-vdW-DF2": {"copies_by_their_bonds": {"Cl to 3 Rh": 4}}, "known_errors": ["Against 9 binding energies of H, O and small molecules on Ru, Rh and Ir, derived from measurements, the mean absolute error was 0.33 eV (29% of the mean size) in rev-vdW-DF2, 0.49 (43%) in r²SCAN+rVV10, 0.33 (29%) in optB88-vdW and 0.29 (25%) in RPBE. In rev-vdW-DF2, all of them were too strong. RPBE's error is mostly that of NH₃ and two alkanes, which it binds too weakly or not at all. In rev-vdW-DF2, 7 differences between them of over 0.2 eV (0.61 on average) were 25% off, and 100% had the right sign. So rev-vdW-DF2 missed our pass mark (0.2 eV and 25%, with differences under 50% off and 85% right in sign). Trends between faces are barely tested. No measured case had a halogen, a precursor or a large ligand, or was on Mo or a compound.", "That check is of clean faces. Among spectators only two values were checked, water's binding among O on Ru and CO's barrier to burning among O on Rh (with 0.44 of a layer, against the measured 0.5), and the mean absolute error was 0.18 eV (20% of the mean size) in rev-vdW-DF2, 0.33 (37%) in r²SCAN+rVV10, 0.18 (21%) in optB88-vdW and 0.27 (30%) in RPBE. These are too few for a pass.", "A lower arrangement may exist. A fragment that is no step's reactant has seldom had such a start.", "Of 161 random states and tops on covered faces, a search twice as long from another seed found one lower by over 0.1 eV for 29 (18%), by 1.12 eV at most, and only a higher one for 25. It found one for 1 of the 2 that had none.", "In 14 random cases with no spin in the narrower cells, VASP's r²SCAN+rVV10 gave the saddles' heights over their two ends within 0.008 eV of this program's on average (1.0% of their mean size), and 0.04 eV at worst."], "search": "The learned potential PET-MAD relaxed 56 starts, and then 32 changes to the lowest. The starts brought the free molecule down onto the layer or into a hole in it, or took its poses from the clean face, so a lower form may lie behind a barrier. Some were set aside, as it left the surface (7 starts). Another learned potential relaxed the lowest again. DFT relaxed 5 of the proposed structures.", "reaction": "H2(g) → H2*", "its_energy_eV": {"covered": {"rev-vdW-DF2": -0.34, "r²SCAN+rVV10": -0.52, "optB88-vdW": -0.25, "RPBE": -0.02, "range": "0.50 eV, 177% of their mean size (0.27 eV without RPBE)", "signs": "too near zero to tell"}, "clean": {"rev-vdW-DF2": -0.47, "r²SCAN+rVV10": -0.65, "optB88-vdW": -0.39, "RPBE": -0.22}}, "rise_from_the_clean_face_eV": {"rev-vdW-DF2": 0.13, "r²SCAN+rVV10": 0.13, "optB88-vdW": 0.13, "RPBE": 0.2, "range": "0.07 eV, 47% of their mean size (0.00 eV without RPBE)", "signs": "agree"}, "entrance": "PET-MAD pressed the molecule through the layer onto the slab and lifted it off in several ways, and DFT relaxed only the highest point of the lowest one or two, with the height of its centre held and springs that keep its bonds from stretching far, which can raise it. A point whose layer then moved by over 0.8 Å is passed over, so the easiest way in may be lower. It lay 3.4 Å from the slab, and at -0.06 eV against the free molecule in rev-vdW-DF2. So no clear barrier over the gas was seen, but the potential may hide one further in.", "in_rev-vdW-DF2": {"bonded": "H to 1 Rh (×2)", "bonded_on_the_clean_face": "H to 1 Rh (×2)", "bonds_to_the_slab_Å": {"H1–Rh(s)": [1.7], "H2–Rh(s)": [1.7]}, "own_bonds_Å": {"H1–H2": 0.91}, "bader_charge_e": 0.04, "bader_charges_e": {"H1": 0.02, "H2": 0.02}, "work_function_eV": {"the_layer_alone": 5.21, "with_it": 5.1}, "wavenumbers_cm-1": "227 280 408 824 1706 2457", "to_the_nearest_spectators_Å": ["H1–Cl(l) 2.99", "H1–Cl(l) 2.99", "H2–Cl(l) 3.76"], "structure_Å": "H1 0.00 0.00 1.72; H2 0.78 0.47 1.70; Rh(s) 0.36 0.20 0.07; Cl(l) 0.35 -2.97 1.86; Cl(l) -2.39 1.79 1.86; Cl(l) 1.70 4.11 1.85"}, "doubts": ["Some of these results are doubtful; see the notes after them."], "notes_on_the_results": {"doubts": ["On PET-MAD 30 of 40 starts of H2* on the clean face broke up, so it may split as it lands. Its state is only the lowest that stayed whole."]}, "run_times": ["a search for a fragment's layers with the learned potential PET-MAD (80 atoms): 1,320 s on 16 vCPUs (AMD EPYC).", "anneals by molecular dynamics, and relaxations with a learned potential, and not DFT (68 atoms): 90 s on one shared H100.", "relaxations with a learned potential, and not DFT, 2 runs (68 to 70 atoms): 1 to 2 s each on one shared H100.", "rev-vdW-DF2 relaxation of a slab in our DFT code, 9 runs (68 to 70 atoms): 31 to 57 s each on 16 vCPUs (AMD EPYC).", "rev-vdW-DF2 single point on a slab in our DFT code, with a search for lower electronic states, 4 runs (68 to 70 atoms): 21 to 299 s each on 16 vCPUs (AMD EPYC).", "a search for a fragment's poses with the learned potential PET-MAD (66 atoms): 152 s on 16 vCPUs (AMD EPYC).", "a search for a fragment's poses among spectators with the learned potential PET-MAD, 2 runs (70 atoms): 199 to 232 s each on 16 vCPUs (AMD EPYC).", "r²SCAN+rVV10 single point on a slab in our DFT code, with a search for lower electronic states, 3 runs (68 to 70 atoms): 103 to 132 s each on 16 vCPUs (AMD EPYC).", "optB88-vdW single point on a slab in our DFT code, with a search for lower electronic states, 3 runs (68 to 70 atoms): 35 to 49 s each on 16 vCPUs (AMD EPYC).", "RPBE single point on a slab in our DFT code, with a search for lower electronic states, 3 runs (68 to 70 atoms): 30 to 33 s each on 16 vCPUs (AMD EPYC).", "rev-vdW-DF2 force constants of an adsorbate by finite differences in our DFT code (70 atoms): 132 s on 16 vCPUs (AMD EPYC).", "rev-vdW-DF2 relaxation with a molecule's height held in our DFT code, with the learned potential PET-MAD choosing the steps, 2 runs (70 atoms): 43 to 68 s each on 16 vCPUs (AMD EPYC)."]}